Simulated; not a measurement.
{"formula": "Fe6CoRh5", "space_group": "Immm", "property": "orbital make-up of the electronic states", "method": {"name": "r²SCAN, with Löwdin's projections of the states", "program": "our DFT code", "known_error": "In our tests on 61 crystals, our DFT code and VASP agreed within 0.05 eV on a centre and 1 point on a share nine times in ten, but another choice of orbitals often changes a share by 10 to 60% of itself, and typically moves a centre by 0.1 eV, or by 0.3 for an early metal's d and 0.7 for a metal's p."}, "notes": ["Our DFT code projects the states on free atoms' orbitals, made orthogonal by Löwdin's method, and our own script averages over energy, so counts and shares are approximate.", "A shell's centre is the mean energy of the middle 80% of its filled states, over all its element's atoms, and its marks are the means around their 10% and 90% points. Its count includes its share of the bonds, so a formally empty shell has one too.", "Energies are from the Fermi level, and states are counted down to −12 eV. A shell may have gaps between its marks, so its centre is a mean and needn't be a level. Weight in a distant band can pull a mark far out, and the centre too.", "Densities of states are of both spins, and are converged to about 5%, except beside narrow peaks and in dips. Those at the Fermi level are averaged over about 0.1 eV, so beside a steep edge they take in its tail.", "The rest of the states lies in shells that aren't named, such as most elements' outer s, or in no orbital, as between the atoms. Most metals' empty p shells aren't projected on, so their neighbours' counts and shares take in part of that weight.", "The remaining notes are on the crystal's structure and ground state.", "r²SCAN puts the magnetic metals Cr, Fe and Co too low in energy beside many of their compounds, so one that has been made can seem unstable, most of all where that element is among its competing phases.", "r²SCAN can give a metal moments that are too large, or that the real one lacks, and can choose the wrong order."], "caution": "The crystal's structure or ground state is in some doubt; see the notes after the results.", "structure": {"cell": {"a": 4.2, "b": 5.944, "c": 12.595}, "sites": [["Fe", "4g", 0, 0.2416, 0], ["Fe", "8l", 0, 0.2545, 0.3366], ["Co", "2b", 0, 0.5, 0.5], ["Rh", "2c", 0.5, 0.5, 0], ["Rh", "4i", 0, 0, 0.1678], ["Rh", "4j", 0.5, 0, 0.3338]], "relaxed_in": "r²SCAN", "starting_structure": "a calculated one from the Alexandria database"}, "values": {"filled_shells": {"Fe 3d": {"electrons_per_atom": 6.5, "centre_eV": -3.97, "lower_mark_eV": -5.8, "upper_mark_eV": -1.6}, "Co 3d": {"electrons_per_atom": 7.8, "centre_eV": -3.01, "lower_mark_eV": -5.1, "upper_mark_eV": -1.7}, "Rh 4d": {"electrons_per_atom": 8.4, "centre_eV": -3.41, "lower_mark_eV": -5.7, "upper_mark_eV": -1.6}}, "states_at_the_fermi_level_per_eV_per_atom": 0.79, "mean_states_per_eV_per_atom_in_ranges_from_the_fermi_level": {"−1.5 to 0 eV": 0.43, "−0.3 to 0 eV": 0.47, "0 to 0.3 eV": 1.08, "0 to 1.5 eV": 1.3}, "shares_at_the_fermi_level_percent": {"Fe 3d": 74, "Rh 4d": 15, "Co 3d": 2, "the rest": 9}, "states_at_the_fermi_level_per_eV_per_atom_of_its_element": {"Fe 3d": 1.17, "Co 3d": 0.17, "Rh 4d": 0.29}}, "ground_state": {"method": "r²SCAN", "program": "our DFT code", "energy_above_hull_meV_per_atom": 11, "magnetic_order": "ferromagnetic"}, "notes_on_the_results": {"notes": ["Within 1.5 eV of the Fermi level the density of states, per eV and atom and averaged over about 0.1 eV, is highest (1.50) at +1.10 eV. Within 1.5 eV of the Fermi level it is lowest (0.15) at −0.70 eV.", "The remaining notes are on the crystal's structure and ground state.", "The ground state leaves out spin–orbit coupling, which is strong on Rh, and can change or remove the moments, and with them the order and any gap."]}, "run_times": {"this_property": ["Our DFT code, r²SCAN single point with density of states (12 atoms, 9×9×9 k-mesh, 17×17×17 k-mesh for the density of states, spin-polarised): 2.8 min on 16 vCPUs (AMD EPYC)."]}}